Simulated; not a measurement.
{"subject": "Segregation of Ru in place of Si to the coincidence interface of tetragonal MoSi2(110) with Si-terminated 3C-SiC(111)", "series": ["Guests in place of Si at the coincidence interface of tetragonal MoSi2(110) with Si-terminated 3C-SiC(111), in which the guest changes", "Ru in place of Si at the interfaces of MoSi2 (C11b), in which the other material or the faces that meet changes"], "method": "Plane-wave PAW r²SCAN, at a cutoff of 450 eV, with no spin–orbit coupling, zero-point energy or entropy. The periodic cell has 144 sites and one guest for every 0.71 nm² of the interface, 9.0 Å from its images. Its size is fixed, and its second interface, whose atoms are held, is 13.5 Å away across the MoSi2. The learned potential PET-MAD proposed forms at the interface from 73 starts. r²SCAN relaxed 8 of those forms, mostly the likeliest to be lowest. The perfect crystal, in a cell of 81 sites, was searched likewise. Throughout, the perfect crystal included, the guest replaces one Si atom. It may prefer another sort of site, which isn't compared here. A guest beside a vacancy wasn't tried, and a large one may lie lower there. Nor was it tried on the sites of the SiC or inside that, where it may lie lower. Relaxations ran to 0.015 eV/Å, looser than the program's default, on 6 k-points with a Gaussian smearing of 0.25 eV. Each energy is a single point on 35 k-points, at a smearing of 0.15 eV, with a search for lower electronic states, extrapolated to no smearing. In those the program solves a few k-points and interpolates to the rest, which isn't its default, and the search's trials take a coarser mesh. The other cells' meshes are about as dense. The other methods are such single points on r²SCAN's lowest structures, scaled to their own volume of MoSi2: PBEsol (390 eV, lengths × 0.9978) and RPBE (390 eV, lengths × 1.0101). Neighbours are an element's atoms up to 1.25 times as far as its nearest. A segregation energy is a form's energy less that of the guest's lowest form in the perfect crystal, so a negative one means that the interface binds it. The perfect crystal's lowest form was also relaxed in r²SCAN in a cell of 432 sites. That changes its lowest energy by -0.01 eV in r²SCAN, +0.01 eV in PBEsol and +0.00 eV in RPBE, and the segregation energies count from there. Whether the guest would dissolve or precipitate isn't tested.", "known_errors": "In our tests on 6 cases at interfaces, twice the area moved the lowest segregation energy by 0.04 eV on average (8% of the mean size, and at most 0.11 eV), and the change in the work of separation by 0.07 eV on average (8% of the mean size, and at most 0.18 eV). Harder searches on other potentials found a form over 0.05 eV lower, in the bulk or at the interface, in none of 20 random cases, and on the faces in 4 of 20. None of those tests had a compound wire or SiO2. In MoSi2 and WSi2 a defect's energy can converge slowly with the cell's size. So a weak binding's sign may differ at a lower coverage. ", "lab_check": "Too few measurements could be compared to pass or fail our segregation energies at interfaces. Against the only one, a loosely measured enthalpy at Al's interface with Al₂O₃, r²SCAN bound the guest too weakly, by 57% of the measured size.", "clean_interface": {"method": "r²SCAN", "surface_cells_of_wire_and_partner": [4, 9], "angle_between_their_shortest_lattice_vectors_deg": 0.1, "wire_strain_percent": 0, "partner_principal_strains_percent": [-2.0, -2.3], "wire_thickness_A": 13.5, "partner_thickness_A": 10.5, "wire_atoms_in_a_full_layer": 12, "wire_atoms_added_at_the_interface": 0, "wires_outer_layers": [{"atoms": 12, "spacing_from_the_partners_first_layer_A": 2.42}], "pairs_across_the_interface": {"Mo-C": {"shortest_A": 3.04}, "Mo-Si": {"shortest_A": 2.52, "within_3.18_A": {"pairs_per_nm2": 9.9, "mean_A": 2.78}}, "Si-C": {"shortest_A": 3.09}, "Si-Si": {"shortest_A": 2.34, "within_2.66_A": {"pairs_per_nm2": 2.8, "mean_A": 2.4}}}, "work_of_separation_J_m2": 3.28, "work_of_parting_one_layer_within_the_wire_J_m2": 4.05, "found_by": "learned potentials' searches over translations and the number of the wire's formula units, with the lowest forms relaxed in r²SCAN. The orientation and termination were chosen, and the interface was kept sharp."}, "doubts": ["Some of these results are doubtful; see the notes after them."], "in_the_perfect_crystal": [{"form": "in place of Si", "r²SCAN": {"site_without_the_guest": {"neighbours": "9 Si at a mean 2.88 Å and 5 Mo at a mean 2.60 Å", "Voronoi_volume_A3": 13.4}, "guest_to_neighbours_A": {"Mo": [2.49, 2.73, 2.73, 2.73, 2.73], "Si": [2.53, 2.53, 2.53, 2.53, 2.71]}, "guest_Voronoi_volume_A3": 13.4, "largest_move_of_the_host_A": 0.06, "guest_Bader_charge_e": -0.48, "guest_Hirshfeld_moment_muB": 0.0}, "PBEsol": {"guest_Hirshfeld_moment_muB": 0.0}, "RPBE": {"guest_Hirshfeld_moment_muB": 0.0}}], "at_the_interface": [{"form": "in place of Si, 1.1 Å from the plane", "such_places_per_nm2": 1.41, "r²SCAN": {"site_without_the_guest": {"neighbours": "5 Si at a mean 2.61 Å and 4 Mo at a mean 2.61 Å", "Voronoi_volume_A3": 14.3}, "guest_to_neighbours_A": {"Si": [2.35, 2.64, 2.66, 2.68, 2.82], "Mo": [2.47, 2.55, 2.61, 2.88]}, "guest_Voronoi_volume_A3": 14.5, "largest_move_of_the_host_A": 0.16, "guest_Bader_charge_e": -0.72, "guest_Hirshfeld_moment_muB": 0.0, "segregation_energy_eV": -3.22}, "PBEsol": {"guest_Hirshfeld_moment_muB": 0.0}, "RPBE": {"guest_Hirshfeld_moment_muB": 0.0}}, {"form": "in place of Si, 1.3 Å from the plane", "such_places_per_nm2": 1.41, "r²SCAN": {"site_without_the_guest": {"neighbours": "8 Si at a mean 2.83 Å, 4 Mo at a mean 2.60 Å and 3 C at a mean 3.67 Å", "Voronoi_volume_A3": 14.3}, "guest_off_that_site_A": 0.45, "guest_to_neighbours_A": {"Si": [2.44, 2.59, 2.6, 2.69, 2.77, 2.86], "Mo": [2.59, 2.63, 2.72, 2.98], "C": [3.09, 3.36, 3.6]}, "guest_Voronoi_volume_A3": 14.5, "largest_move_of_the_host_A": 0.18, "guest_Bader_charge_e": -0.59, "guest_Hirshfeld_moment_muB": 0.0, "segregation_energy_eV": -2.96}}, {"form": "in place of Si, 0.7 Å from the plane", "such_places_per_nm2": 1.41, "r²SCAN": {"site_without_the_guest": {"neighbours": "7 Si at a mean 2.74 Å, 4 Mo at a mean 2.61 Å and 1 C at a mean 3.15 Å", "Voronoi_volume_A3": 14.1}, "guest_off_that_site_A": 0.62, "guest_to_neighbours_A": {"Si": [2.48, 2.56, 2.56, 2.63, 2.64, 2.82, 3.03], "C": [2.59], "Mo": [2.72, 2.74, 2.77, 3.05]}, "guest_Voronoi_volume_A3": 14.4, "largest_move_of_the_host_A": 0.24, "guest_Bader_charge_e": -0.53, "guest_Hirshfeld_moment_muB": 0.0, "segregation_energy_eV": -2.95}}, {"form": "in place of Si, 1.3 Å from the plane", "such_places_per_nm2": 1.41, "r²SCAN": {"site_without_the_guest": {"neighbours": "8 Si at a mean 2.81 Å, 4 Mo at a mean 2.59 Å and 2 C at a mean 3.50 Å", "Voronoi_volume_A3": 14.2}, "guest_off_that_site_A": 0.44, "guest_to_neighbours_A": {"Si": [2.43, 2.63, 2.65, 2.66, 2.7, 2.99], "Mo": [2.51, 2.66, 2.75, 2.97], "C": [3.05, 3.4, 3.58]}, "guest_Voronoi_volume_A3": 14.5, "largest_move_of_the_host_A": 0.24, "guest_Bader_charge_e": -0.65, "guest_Hirshfeld_moment_muB": 0.0, "segregation_energy_eV": -2.9}}, {"form": "in place of Si, 0.6 Å from the plane", "such_places_per_nm2": 1.41, "r²SCAN": {"site_without_the_guest": {"neighbours": "8 Si at a mean 2.80 Å, 4 Mo at a mean 2.59 Å and 1 C at a mean 3.09 Å", "Voronoi_volume_A3": 13.9}, "guest_off_that_site_A": 0.71, "guest_to_neighbours_A": {"Si": [2.39, 2.52, 2.55, 2.66, 2.74, 2.81], "C": [2.41], "Mo": [2.67, 2.7, 2.86, 3.09]}, "guest_Voronoi_volume_A3": 14.2, "largest_move_of_the_host_A": 0.14, "guest_Bader_charge_e": -0.48, "guest_Hirshfeld_moment_muB": 0.0, "segregation_energy_eV": -2.73}}, {"form": "in place of Si, 1.1 Å from the plane (the roomiest site)", "such_places_per_nm2": 1.41, "r²SCAN": {"site_without_the_guest": {"neighbours": "4 Mo at a mean 2.63 Å, 7 Si at a mean 2.77 Å and 3 C at a mean 3.53 Å", "Voronoi_volume_A3": 14.4}, "guest_off_that_site_A": 0.33, "guest_to_neighbours_A": {"Si": [2.44, 2.62, 2.64, 2.66, 2.67, 3.01], "Mo": [2.5, 2.7, 2.74, 2.96], "C": [3.03, 3.42, 3.54]}, "guest_Voronoi_volume_A3": 14.5, "largest_move_of_the_host_A": 0.2, "guest_Bader_charge_e": -0.6, "guest_Hirshfeld_moment_muB": 0.0, "segregation_energy_eV": -2.58}}, {"form": "in place of Si, 3.5 Å from the plane (the tightest site)", "such_places_per_nm2": 1.41, "r²SCAN": {"site_without_the_guest": {"neighbours": "5 Mo at a mean 2.58 Å and 8 Si at a mean 2.82 Å", "Voronoi_volume_A3": 13.1}, "guest_to_neighbours_A": {"Mo": [2.45, 2.53, 2.68, 2.69, 2.73], "Si": [2.57, 2.57, 2.61, 2.61, 2.77, 3.15, 3.16, 3.2]}, "guest_Voronoi_volume_A3": 13.4, "largest_move_of_the_host_A": 0.13, "guest_Bader_charge_e": -0.43, "guest_Hirshfeld_moment_muB": 0.0, "segregation_energy_eV": -0.48}}], "lowest_form": {"segregation_energy_eV": {"r²SCAN": -3.22, "PBEsol": -2.97, "RPBE": -2.87}, "agreement": "The methods agree on the sign. In r²SCAN, PBEsol and RPBE the interface binds the guest. They span 0.35 eV, or 11% of the largest."}, "cohesion": {"method": "The cell is parted between its two materials by 13 Å of vacuum, with a dipole correction, and relaxed. The change in the work of separation is the guest's energy on the faces less that in its lowest form at the interface (Rice and Wang's measure), so a positive one strengthens it and a negative one embrittles it. This is ideal brittle parting, with no plasticity, and it matters only as far as the guest gathers there. r²SCAN relaxed 4 of the potential's forms on the faces. The two materials stay joined at the cell's second interface.", "lab_check": "This sort missed its lab check, of the sign of a guest's effect on adhesion. With the guest in the lowest form that counted on either face, r²SCAN (in some cases r²SCAN+rVV10) had the right sign in 12 of 13 cases where it lowers a measured adhesion, and in 6 of 11 where it raises one (3 of 11 before we found values on oxides' faces unsound, and stopped counting them). With the guest kept on the wire's face those were 9 of 13 and 9 of 11. Most of the measurements are loose, and a bare face can be far more reactive than a real one.", "doubts": ["Some of these results are doubtful; see the notes after them."], "with_the_guest_on_the_face_of_the_wire": {"form": "in place of Si, 0.2 Å beyond the outermost plane of the face of MoSi2", "r²SCAN": {"site_without_the_guest": {"neighbours": "4 Si at a mean 2.61 Å and 4 Mo at a mean 2.61 Å"}, "guest_to_neighbours_A": {"Mo": [2.57, 2.57, 2.59, 2.76], "Si": [2.57, 2.64, 2.64, 2.73]}, "largest_move_of_the_host_A": 0.07, "guest_Bader_charge_e": -0.36, "guest_Hirshfeld_moment_muB": 0.51, "change_in_work_function_eV": 0.36, "segregation_energy_eV": -3.29}, "PBEsol": {"guest_Hirshfeld_moment_muB": 0.0}, "RPBE": {"guest_Hirshfeld_moment_muB": 0.0}, "change_in_work_of_separation_eV_per_guest": {"r²SCAN": -0.07, "PBEsol": -0.13, "RPBE": -0.18}, "at_this_coverage": {"r²SCAN": {"J_m2": -0.02, "percent_of_the_clean_work": -0.5}}, "agreement": "The methods agree on the sign. In r²SCAN, PBEsol and RPBE it lowers the work of separation of the interface. They span 0.11 eV, or 61% of the largest."}, "with_the_guest_on_the_face_of_the_other_material": {"form": "1.5 Å beyond the outermost plane of the face of SiC, with one Si site left empty on the other face", "r²SCAN": {"site_without_the_guest": {"neighbours": "4 Si at a mean 2.61 Å and 4 Mo at a mean 2.61 Å"}, "guest_to_neighbours_A": {"C": [2.29], "Si": [2.3, 2.3, 2.3]}, "largest_move_of_the_host_A": 0.15, "guest_Bader_charge_e": -0.95, "guest_Hirshfeld_moment_muB": 0.51, "change_in_work_function_eV": -0.76, "segregation_energy_eV": -2.34}, "PBEsol": {"guest_Hirshfeld_moment_muB": 0.6}, "RPBE": {"guest_Hirshfeld_moment_muB": 0.6}, "change_in_work_of_separation_eV_per_guest": {"r²SCAN": 0.88, "PBEsol": 1.04}, "at_this_coverage": {"r²SCAN": {"J_m2": 0.2, "percent_of_the_clean_work": 6.1}}}, "notes_on_the_results": {"doubts": ["In r²SCAN, PBEsol and RPBE, on the faces, the cell without the guest is magnetic, and the guest can change its moments."]}}, "structure": {"about": "The lowest form at the interface, relaxed in r²SCAN, in Å, from the guest outwards. The interface is normal to z.", "cell": [[9.035, 0.0, 0.0], [4.496, 7.837, 0.0], [-0.496, 0.055, 24.047]], "atoms": "Ru 0.00 0.00 0.00; Si 0.05 0.17 2.34; Mo -2.10 -1.27 -0.24; Mo 0.06 2.54 -0.19; Mo 2.26 -1.27 -0.22; Si -2.26 1.32 -0.32; Si 2.31 1.28 -0.33; Si 0.08 -2.66 -0.32; Si -1.06 -0.68 -2.52; Mo 1.18 0.62 -2.56; Si -1.06 1.92 -2.50; C -1.46 -0.70 2.97; Si 1.19 -1.96 -2.49; C 1.54 -0.69 3.00; C 0.04 1.92 2.97; Si -1.48 -2.39 2.21; Si 1.61 -2.38 2.23; Si -2.94 0.12 2.21; Si 3.00 0.09 2.20; Si 1.48 2.79 2.22; Si -1.41 2.82 2.25; Si 1.16 3.23 -2.45; Mo -3.34 0.61 -2.53; Mo -1.08 -3.29 -2.53; Si 3.44 -0.69 -2.47; C 0.07 -3.30 2.78; Si -4.46 0.04 -0.24; C -2.95 1.91 2.79; Si -2.24 3.89 -0.18; C 3.03 1.89 2.76; Si 2.35 3.90 -0.22; Si -3.30 -1.97 -2.46; Si 3.43 1.93 -2.55; Si 0.07 -0.04 -4.77; Si -1.46 -0.68 4.83; Si 1.55 -0.68 4.84; Si -4.46 -2.58 -0.08; Si 0.04 1.94 4.83; Mo 4.56 2.61 -0.43; C -2.95 -3.32 2.89; C -4.47 -0.70 2.86; Mo 0.05 2.57 -4.74; Si -2.21 1.25 -4.76; Mo -2.20 -1.35 -4.76; Si 2.30 1.25 -4.77; Si 0.06 -2.66 -4.76; Mo 2.33 -1.36 -4.74; Si -4.47 -2.46 2.28; C 0.05 -1.56 5.43; C -1.47 1.07 5.43; Si 4.55 2.77 2.09; C 1.56 1.07 5.42; Si 0.06 -3.29 4.71; Si -2.96 1.93 4.73; Si 3.04 1.92 4.69; C -2.98 -1.56 5.41; C 3.07 -1.56 5.44; Si -2.96 -3.30 4.77; Si 2.31 3.88 -4.76; Si -4.47 -0.69 4.76; C 0.03 3.68 5.45; Si 4.59 -0.04 -4.76; Mo -5.56 -3.28 -2.42; Si -4.46 -2.66 -4.73; Si 5.71 3.25 -2.52; Mo 4.58 2.57 -4.76; C 4.56 1.07 5.35; Mo 1.19 0.59 -7.00; Si -1.07 -0.72 -7.02; C 3.06 3.66 5.35; Si -1.06 1.90 -7.02; Si 1.21 -2.02 -7.02; C -5.96 -3.30 2.93; Si 0.05 -1.54 7.30; Si -1.46 1.08 7.30; Si 1.56 1.09 7.29; Mo -3.33 0.59 -7.00; Si 1.18 3.19 -7.02; Mo -1.06 -3.34 -7.00; Si 3.44 -0.72 -7.02; C 0.06 0.22 7.92; Si -3.30 -2.01 -7.02; Si -2.98 -1.54 7.28; Si 3.45 1.90 -7.03; Si 3.06 -1.55 7.33; Si 0.02 3.70 7.33; Si -5.97 -3.29 4.80; C -1.46 -2.41 7.87; C -2.98 0.21 7.88; C 1.54 -2.40 7.98; C 3.06 0.20 7.91; C 1.54 2.83 7.91; C -1.47 2.81 7.98; Si 4.56 1.08 7.25; Si 3.05 3.68 7.25; C 6.06 3.67 5.40; Si 6.84 3.88 -4.74; Si 0.08 -0.08 -9.33; C -4.46 -2.40 7.98; Mo -5.57 -3.33 -6.97; C 4.55 2.82 7.90; Mo 0.06 2.53 -9.22; Si 5.68 3.19 -7.02; Mo -2.18 -1.39 -9.23; Si -2.22 1.19 -9.27; Mo 2.33 -1.39 -9.23; Si 0.04 -2.70 -9.27; Si 2.30 1.21 -9.34; Si 0.08 0.25 9.81; Si -1.46 -2.39 9.74; Si 6.06 3.69 7.31; Si -2.97 0.23 9.74; Si 3.08 0.23 9.79; Si 1.56 -2.39 9.90; Si 1.56 2.86 9.79; Si 2.33 3.83 -9.30; Si 4.59 -0.07 -9.30; Si -1.48 2.84 9.91; C -1.44 -0.63 10.30; Si -4.45 -2.70 -9.21; Mo 4.57 2.52 -9.26; C 1.58 -0.61 10.53; C 0.08 1.98 10.54; C -0.01 -3.27 10.47; C 3.04 1.96 10.36; C -3.02 1.92 10.47; Si -4.47 -2.38 9.88; Si 4.55 2.83 9.80; C -2.91 -3.24 10.47; C -4.44 -0.61 10.46; Mo 1.20 0.55 -11.49; Si -1.11 1.84 -11.43; Si 1.17 -2.10 -11.43; Si -1.03 -0.74 -11.87; Mo -3.31 0.53 -11.53; Si 1.14 3.14 -11.57; Mo -1.06 -3.35 -11.53; Si -3.30 -2.06 -11.41; Si 6.83 3.84 -9.21; Si 3.42 -0.80 -11.58; Si 3.47 1.87 -11.80; C -5.98 -3.26 10.46; Mo -5.56 -3.36 -11.34; Si 5.73 3.17 -11.45"}, "notes_on_the_results": {"doubts": ["In the perfect crystal's larger cell, r²SCAN's final single point has forces of up to 0.28 eV/Å, so that form may lie somewhat lower."]}, "run_times": ["relaxations with the learned potential PET-MAD, which propose the guest's sites, 3 runs (81 to 144 atoms): 53 to 333 s each on 16 vCPUs (AMD EPYC).", "r²SCAN relaxation, 19 runs (81 to 144 atoms): 65 to 2,360 s each on 8 vCPUs (AMD EPYC, AMD EPYC 9755, Intel Xeon).", "r²SCAN single point, with a search for lower electronic states, in the DFT code, 4 runs (81 atoms): 231 to 459 s each on 8 vCPUs (AMD EPYC).", "PBEsol stresses of the perfect crystal, for its lattice, in the DFT code (3 atoms): 20 s on 16 vCPUs (AMD EPYC).", "PBEsol single point, with a search for lower electronic states, in the DFT code, 4 runs (81 atoms): 105 to 183 s each on 8 vCPUs (AMD EPYC, AMD EPYC 9755).", "RPBE stresses of the perfect crystal, for its lattice, in the DFT code (3 atoms): 19 s on 16 vCPUs (AMD EPYC).", "RPBE single point, with a search for lower electronic states, in the DFT code, 4 runs (81 atoms): 97 to 201 s each on 8 vCPUs (AMD EPYC, AMD EPYC 9755, Intel Xeon).", "r²SCAN single point, with a search for lower electronic states, in the DFT code, 8 runs (144 atoms): 260 to 816 s each on 16 vCPUs (AMD EPYC, AMD EPYC 9755, Intel Xeon, Intel Xeon 6975P-C, Intel Xeon Platinum 8488C).", "PBEsol single point, with a search for lower electronic states, in the DFT code, 2 runs (144 atoms): 114 to 190 s each on 16 vCPUs (AMD EPYC).", "RPBE single point, with a search for lower electronic states, in the DFT code, 2 runs (144 atoms): 170 to 171 s each on 16 vCPUs (AMD EPYC).", "r²SCAN single point, with a search for lower electronic states, in the DFT code (144 atoms): 88 s on one H200.", "r²SCAN single point, with a search for lower electronic states, in the DFT code, 4 runs (144 to 432 atoms): 69 to 103 s each on one H100.", "PBEsol single point, with a search for lower electronic states, in the DFT code, 4 runs (144 to 432 atoms): 31 to 57 s each on one H100.", "PBEsol single point, with a search for lower electronic states, in the DFT code (144 atoms): 44 s on one H200.", "RPBE single point, with a search for lower electronic states, in the DFT code, 4 runs (144 to 432 atoms): 25 to 55 s each on one H100.", "RPBE single point, with a search for lower electronic states, in the DFT code (144 atoms): 50 s on one H200.", "rev-vdW-DF2 stresses of the perfect crystal, for its lattice, in the DFT code (3 atoms): 36 s on 16 vCPUs (Intel Xeon).", "rev-vdW-DF2 single point, with a search for lower electronic states, in the DFT code, 2 runs (81 atoms): 126 to 135 s each on 8 vCPUs (AMD EPYC).", "r²SCAN relaxation (432 atoms): 24 s on one H100.", "rev-vdW-DF2 single point, with a search for lower electronic states, in the DFT code, 2 runs (432 atoms): 25 to 35 s each on one H100."]}